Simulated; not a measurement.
{"formula": "SrNb2O3(PO4)2", "space_group": "R-3m", "property": "electric field gradients and quadrupole couplings", "method": {"name": "r²SCAN", "program": "dft", "known_error": "In our tests on 74 crystals, 83 quadrupole couplings of various elements lay typically 10% from the measured ones, and within 25% four times in five, though small ones can be far off."}, "notes": ["The gradients are for atoms at rest. Vzz is the tensor's principal value of largest size. A coupling is the size of eQVzz/h, for the isotope's tabulated quadrupole moment Q (Stone, IAEA, INDC(NDS)-0833, 2021). A site's number counts its element's sites in the structure's order.", "The remaining notes are on the crystal's structure and ground state.", "The gap in r²SCAN is typically 20 to 30% too narrow, by our tests."], "values": {"sites": {"Sr": {"Vzz_1e21_V_per_m2": -3.67, "asymmetry": 0.0, "isotope": "87Sr", "quadrupole_coupling_size_MHz": 27.1, "highest_NQR_line_MHz": 4.51}, "Nb": {"Vzz_1e21_V_per_m2": -3.64, "asymmetry": 0.0, "Vzz_axis": "along c", "isotope": "93Nb", "quadrupole_coupling_size_MHz": 28.1, "highest_NQR_line_MHz": 4.69}, "P": {"Vzz_1e21_V_per_m2": -4.05, "asymmetry": 0.0}, "O1": {"Vzz_1e21_V_per_m2": 7.38, "asymmetry": 0.0, "isotope": "17O", "quadrupole_coupling_size_MHz": 4.57, "highest_NQR_line_MHz": 1.37}, "O2": {"Vzz_1e21_V_per_m2": 1.48, "asymmetry": 0.49, "isotope": "17O", "quadrupole_coupling_size_MHz": 0.916, "highest_NQR_line_MHz": 0.263}, "O3": {"Vzz_1e21_V_per_m2": 9.63, "asymmetry": 0.18, "isotope": "17O", "quadrupole_coupling_size_MHz": 5.96, "highest_NQR_line_MHz": 1.78}}}, "structure": {"cell": {"a": 5.273, "c": 27.755}, "sites": [["Sr", "3a", 0, 0, 0], ["Nb", "6c", 0, 0, 0.127], ["P", "6c", 0, 0, 0.3934], ["O", "6c", 0, 0, 0.3394], ["O", "9d", 0.5, 0, 0.5], ["O", "18h", 0.1591, 0.8409, 0.5868]], "relaxed_in": "r²SCAN", "starting_structure": "a calculated one, made by putting other elements into a structure from the Materials Project or the Crystallography Open Database and relaxing it with the learned potential PET-OMat"}, "ground_state": {"method": "r²SCAN", "program": "dft", "energy_above_hull_meV_per_atom": 32, "magnetic_order": "none"}, "notes_on_the_results": {"notes": ["By Löwdin's projections, Nb's d orbitals hold 2.93 electrons, and dxy + dx²−y² − (dxz + dyz)/2 − dz² is −0.01, with z along the axis of Vzz. These counts move charge from anions to cations, so they compare only between sites with like neighbours, and to about 0.03 electron. A positive imbalance makes Vzz more positive, but uneven p orbitals, which aren't counted, often outweigh it."]}, "run_times": {"this_property": ["r²SCAN single point with electric field gradients (16 atoms, 196 k-points): 13 s on 4 vCPUs (AMD EPYC).", "r²SCAN single point (16 atoms, 196 k-points): 16 s on 4 vCPUs (AMD EPYC).", "Together these used 1.9 vCPU-minutes."]}}